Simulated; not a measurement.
{"formula": "Ag5Pd2F12", "space_group": "P-1", "property": "altermagnetism and spin splitting", "method": {"name": "r²SCAN", "program": "dft", "known_error": "Its classing of a given order agreed with a second analysis for all 137 antiferromagnets in our tests, so it is as sure as the calculated order and structure."}, "notes": ["These values belong to the calculated collinear order, which may well not be the real one, and another order would have others.", "The remaining notes are on the crystal's structure and ground state.", "r²SCAN can choose the wrong magnetic order, or give one to a crystal that really has none."], "caution": "The crystal's structure or ground state is in some doubt; see the notes after the results.", "structure": {"cell": {"a": 6.393, "b": 6.991, "c": 7.39, "alpha": 74.31, "beta": 89.75, "gamma": 62.83}, "sites": [["Ag", "1a", 0, 0, 0], ["Ag", "2i", 0.2937, 0.4144, 0.1059], ["Ag", "2i", 0.3015, 0.3963, 0.7103], ["Pd", "2i", 0.2527, 0.0004, 0.4971], ["F", "2i", 0.0153, 0.0084, 0.6749], ["F", "2i", 0.0956, 0.3285, 0.4039], ["F", "2i", 0.0987, 0.2637, 0.9472], ["F", "2i", 0.3626, 0.7359, 0.0545], ["F", "2i", 0.4237, 0.6726, 0.5909], ["F", "2i", 0.4873, 0.9935, 0.313]], "relaxed_in": "r²SCAN", "starting_structure": "a calculated one from the Alexandria database"}, "values": {"is_altermagnet": false, "largest_spin_moment_within_a_sphere_μB": 0.64}, "ground_state": {"method": "r²SCAN", "program": "dft", "energy_above_hull_meV_per_atom": 53, "magnetic_order": "antiferromagnetic"}, "notes_on_the_results": {"notes": ["In the calculated order, spins are parallel out to 3.16 Å, and opposed in all of the Pd–Pd pairs at 3.23 Å and in none of the Ag1–Pd pairs at 4.02 Å. An element's sites are numbered as they come in the structure. The real crystal's pattern can be another.", "It isn't an altermagnet, since a translation takes one spin's atoms to the other's, which makes the two spins' bands the same at every k-point. None of the orders that were searched is one.", "The remaining notes are on the crystal's structure and ground state.", "The crystal's relaxation began in space group C2/m with 19 atoms in the primitive cell, and didn't keep that symmetry.", "Without a U, the gap in r²SCAN of a compound with moments on an open d shell can be several times too narrow."]}}